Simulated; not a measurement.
{"formula": "MgHf2Nb3N6", "space_group": "C2/m", "property": "relaxed structure and formation energy", "method": {"name": "r²SCAN", "program": "dft", "known_error": "On compounds other than oxides and halides in our tests, it missed measured formation enthalpies by 0.06 eV per atom and volumes by 1.6% on average. Its competing phases and elements may have used any of our builds. Put on one zero, their energies agreed within 0.13 meV per atom in nine of ten, but about one magnetic run in fifty ended in another state."}, "notes": ["A learned potential took the relaxation's first steps, and DFT finished it. No distortion of lower symmetry was looked for, except any that an order of spins or orbitals brings, so the crystal may be unstable against one.", "The values with spin–orbit coupling rest on a further run, with no atom moved. All the others leave it out.", "The hull is built from a list of measured and predicted phases of these elements, in the same method. Most of those were relaxed by a learned potential and then loosely by DFT, which in a few left the potential's cell as it was.", "In our tests the cohesive energies of 22 transition metals missed by 0.4 eV per atom on average, and a compound carries its elements' errors in proportion.", "The states at the Fermi level are averaged over about 0.1 eV.", "A label such as Nb1 counts that element's sites, in the structure's order.", "The formation energy is relative to hcp Mg, hcp Hf, bcc Nb and N₂ molecules.", "Our list of phases has no other structure of this formula, so none was compared."], "values": {"formation_energy_eV_per_atom": -1.469, "energy_above_hull_meV_per_atom": 93, "cohesive_energy_eV_per_atom": 6.67, "band_gap_eV": 0.0, "states_at_fermi_level_per_eV_per_atom": 0.33, "unenhanced_sommerfeld_coefficient_mJ_per_K2_per_mol_of_atoms": 0.77, "density_g_per_cm3": 9.42, "volume_Å3_per_atom": 10.92, "magnetic_order": "none", "formation_energy_with_spin_orbit_eV_per_atom": -1.467, "band_gap_with_spin_orbit_eV": 0.0, "states_at_fermi_level_with_spin_orbit_per_eV_per_atom": 0.33, "dimensions_of_bonding": 3, "is_polar": false, "nearest_neighbours_Å": {"Hf–N": 2.13, "Nb–N": 2.13, "Mg–N": 2.17}, "neighbours": {"Mg": "6 N (4 at 2.17 and 2 at 2.21 Å) [MgN₆ octahedron]", "Hf": "6 N (1 at 2.13, 4 at 2.21 and 1 at 2.25 Å), 2 Mg at 3.03 Å, 4 Hf (2 at 3.12 and 2 at 3.25 Å) and 6 Nb at 3.13 to 3.26 Å [HfN₆ octahedron, angles 86 to 92°]", "Nb1": "6 N at 2.27 Å, 6 Nb (4 at 2.99 and 2 at 3.12 Å), 4 Hf at 3.14 Å and 2 Mg at 3.15 Å [NbN₆ octahedron, angles 87 to 93°]", "Nb2": "6 N at 2.13 to 2.35 Å, 6 Nb (2 at 2.99, 2 at 3.12 and 2 at 3.33 Å), 2 Mg at 3.13 Å and 4 Hf (1 at 3.13, 1 at 3.18 and 2 at 3.26 Å) [NbN₆ octahedron, uneven bonds, angles 86 to 98°]", "N1": "2 Hf at 2.21 Å, 1 Mg at 2.21 Å and 3 Nb (2 at 2.25 and 1 at 2.35 Å)", "N2": "3 Hf (2 at 2.21 and 1 at 2.25 Å) and 3 Nb (2 at 2.22 and 1 at 2.27 Å)", "N3": "1 Hf at 2.13 Å, 3 Nb (1 at 2.13 and 2 at 2.27 Å) and 2 Mg at 2.17 Å"}, "shortest_distances_of_other_pairs_Å": {"Mg–Mg": 3.12}, "lowest_mixture_of_other_formulas": [{"formula": "MgHf3N4", "space_group": "Pm-3m", "share_of_atoms": 0.444, "formation_energy_eV_per_atom": -1.826, "structure_is_from": "Alexandria"}, {"formula": "NbN", "space_group": "P-62m", "share_of_atoms": 0.389, "formation_energy_eV_per_atom": -1.338, "structure_is_by_analogy": true}, {"formula": "MgNb2N3", "space_group": "P6_3/mcm", "share_of_atoms": 0.167, "formation_energy_eV_per_atom": -1.381, "structure_is_from": "our own calculations"}], "energy_above_that_mixture_meV_per_atom": 93}, "structure": {"cell": {"a": 13.786, "b": 3.122, "c": 6.307, "beta": 105.01}, "sites": [["Mg", "2a", 0, 0, 0], ["Hf", "4i", 0.339, 0, 0.6761], ["Nb", "2c", 0, 0, 0.5], ["Nb", "4i", 0.3421, 0, 0.1814], ["N", "4i", 0.1659, 0, 0.0792], ["N", "4i", 0.1701, 0, 0.5759], ["N", "4i", 0.4986, 0, 0.7605]], "relaxed_in": "r²SCAN", "before_relaxation": {"source": "a calculated one from the Alexandria database", "space_group": "C2/m", "cell": {"a": 13.851, "b": 3.139, "c": 6.348, "beta": 104.94}, "sites": [["Mg", "2a", 0, 0, 0], ["Hf", "4i", 0.3383, 0, 0.6758], ["Nb", "2c", 0, 0, 0.5], ["Nb", "4i", 0.3399, 0, 0.1781], ["N", "4i", 0.1647, 0, 0.081], ["N", "4i", 0.1697, 0, 0.5745], ["N", "4i", 0.4983, 0, 0.7592]]}}, "notes_on_the_results": {"notes": ["Through its 6 N, Mg shares edges with 2 Mg, 4 Hf and 6 Nb, and corners with 6 Nb. Through its 6 N, Hf shares edges with 2 Mg, 4 Hf and 6 Nb, and corners with 6 Nb. Through its 6 N, Nb1 shares edges with 2 Mg, 4 Hf and 6 Nb, and corners with 4 Mg and 2 Hf. Through its 6 N, Nb2 shares edges with 2 Mg, 4 Hf and 6 Nb, and corners with 1 Mg and 5 Hf.", "No lower state came from starting with parallel or opposed spins."]}, "run_times": {"relaxation_and_ground_state": ["The learned potential PET-MAD, first guess at the structure, which DFT may not use (12 atoms): 10 s on 4 vCPUs (Intel Xeon).", "r²SCAN single point, 4 runs (12 atoms): from 17 s (288 k-points, light settings) to 28 s (80 k-points, spin-polarised) on 4 vCPUs (Intel Xeon), summing to 80 s.", "r²SCAN single point, 10 runs: from 7 s (12 atoms, 288 k-points, spin-polarised, light settings) to 68 s (24 atoms, 144 k-points, spin-polarised, light settings) on 16 vCPUs, summing to 3.6 min.", "r²SCAN relaxation (12 atoms, 288 k-points, 6 steps): 9 s on 16 vCPUs (AMD EPYC).", "r²SCAN single point with band energies (12 atoms, 405 k-points, bands at 463 k-points): 10 s on 16 vCPUs (AMD EPYC).", "r²SCAN single point with density of states (12 atoms, 200 k-points, 1,600-point k-mesh for the density of states): 12 s on 16 vCPUs (Intel Xeon).", "r²SCAN+SOC single point with density of states (12 atoms, 200 k-points, 1,600-point k-mesh for the density of states): 33 s on 16 vCPUs (AMD EPYC).", "Together these used 81 vCPU-minutes."]}}